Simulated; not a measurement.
{"formula": "In2AlP3", "space_group": "I-4m2", "property": "spin–orbit splittings at the band edges", "method": {"name": "r²SCAN with spin–orbit coupling", "program": "dft", "known_error": "In our tests on 11 semiconductors with no atom heavier than tellurium, r²SCAN's split-off energies were typically 5% under the measured ones (in Carrier and Wei, arXiv:cond-mat/0403409), while its gaps are usually too narrow, and its spin splittings have had only one test against measurement (Sakano et al., arXiv:1205.3005)."}, "notes": ["The bands, and so the gap, were made self-consistent with spin–orbit coupling, with no atom moved.", "The remaining notes are on the crystal's structure and ground state.", "The gap in r²SCAN is typically 20 to 30% too narrow, by our tests."], "values": {"r²SCAN_gap_without_the_coupling_eV": 1.77, "r²SCAN_gap_with_the_coupling_eV": 1.75, "valence_top_at": "Γ", "conduction_bottom_at": "Γ", "valence_spin_splitting_meV": 0, "valence_spin_splitting_coefficient_α_eV_Å": "under 0.05", "conduction_spin_splitting_meV": 0, "conduction_spin_splitting_coefficient_α_eV_Å": "under 0.05"}, "structure": {"cell": {"a": 4.067, "c": 17.308}, "sites": [["In", "4e", 0, 0, 0.3377], ["Al", "2a", 0, 0, 0], ["P", "2c", 0, 0.5, 0.25], ["P", "4f", 0, 0.5, 0.5737]], "relaxed_in": "r²SCAN", "starting_structure": "a calculated one, made by putting other elements into a structure from the Materials Project or the Crystallography Open Database and relaxing it with the learned potential PET-OMat"}, "ground_state": {"method": "r²SCAN", "program": "dft", "energy_above_hull_meV_per_atom": 15, "magnetic_order": "none"}, "notes_on_the_results": {"notes": ["Without the coupling, the valence edge at Γ has three levels within 238 meV. With it, the second pair of levels there lies 49 meV lower than the first, and the third 279 meV lower. The closest fit to one threefold level has a split-off energy of 90 meV. That doesn't count as a value, since unrelated levels can fit an energy so far under their spread by chance.", "Without the coupling, the conduction edge isn't a threefold level that lies clear of the other bands, so it gets no split-off energy.", "Spins at the valence edge: the band's two branches lie within 1 meV of each other. Near Γ they have no splitting that is linear in k, or one with a coefficient under 0.05 eV Å.", "Spins at the conduction edge: the band's two branches lie within 1 meV of each other. Near Γ they have no splitting that is linear in k, or one with a coefficient under 0.05 eV Å."]}, "run_times": {"this_property": ["r²SCAN+SOC single point with band energies (6 atoms, 64 k-points, with a search for the band edges): 34 s on 16 vCPUs (AMD EPYC)."]}}